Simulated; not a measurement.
{"formula": "Cu6ZrWS8", "space_group": "F-43m", "property": "spin–orbit splittings at the band edges", "method": {"name": "r²SCAN with spin–orbit coupling", "program": "dft", "known_error": "In our tests on 11 semiconductors with no atom heavier than tellurium, r²SCAN's split-off energies were typically 5% under the measured ones (in Carrier and Wei, arXiv:cond-mat/0403409), while its gaps are usually too narrow, and its spin splittings have had only one test against measurement (Sakano et al., arXiv:1205.3005)."}, "notes": ["The bands, and so the gap, were made self-consistent with spin–orbit coupling, with no atom moved.", "Coordinates of k are in the reciprocal axes of the conventional cell.", "The remaining notes are on the crystal's structure and ground state.", "r²SCAN puts Cu's and Ag's filled d levels too high, so such a compound's gap is typically 0.6 to 1.1 eV too narrow, and can close."], "caution": "Some of these results are doubtful; see the notes after them.", "values": {"r²SCAN_gap_without_the_coupling_eV": 1.45, "r²SCAN_gap_with_the_coupling_eV": 1.39, "valence_top_at": "Γ", "conduction_bottom_at": "near k = (1, 0.17, 0)", "valence_spin_splitting_meV": 0, "valence_spin_splitting_coefficient_α_eV_Å": "under 0.05", "conduction_spin_splitting_meV": 52, "conduction_spin_splitting_coefficient_α_eV_Å": 0.27}, "structure": {"cell": {"a": 10.996}, "sites": [["Cu", "24f", 0.2539, 0, 0], ["Zr", "4a", 0, 0, 0], ["W", "4b", 0.5, 0.5, 0.5], ["S", "16e", 0.1258, 0.1258, 0.1258], ["S", "16e", 0.6185, 0.6185, 0.6185]], "relaxed_in": "r²SCAN", "starting_structure": "a calculated one, made by putting other elements into a structure from the Materials Project or the Crystallography Open Database and relaxing it with the learned potential PET-OMat"}, "ground_state": {"method": "r²SCAN", "program": "dft", "energy_above_hull_meV_per_atom": 32, "magnetic_order": "none"}, "notes_on_the_results": {"notes": ["Without the coupling, the valence edge at Γ is a threefold level. With it, the second pair of levels there lies 48 meV lower than the first, and the third 48 meV lower. The closest fit to one threefold level has a split-off energy of 48 meV, with the reverse of the coupling's sign in p orbitals. That doesn't count as a value, since without the coupling another level lies only 258 meV beyond it, and may be among those pairs.", "Without the coupling, the conduction edge isn't a threefold level that lies clear of the other bands, so it gets no split-off energy.", "Spins at the valence edge: the band's two branches lie within 1 meV of each other. Near Γ they have no splitting that is linear in k, or one with a coefficient under 0.05 eV Å.", "Spins at the conduction edge: the band's two branches lie 52 meV apart. The edge lies 0.095 Å⁻¹ from X, where time reversal makes them meet, and 8.5 meV lower than the band there. Near X they part by 2αk, with a linear coefficient α of 0.27 eV Å across [1 0 0] and next to nothing along it. The spins turn the opposite way to k as k goes round the point, in Dresselhaus's pattern. Their component along any one axis makes up at most 50% of their squared length, with each direction of k weighted by its splitting squared. The points that are equivalent to it, or nearly, have other axes, and over them all the share is 33%. Rashba's pattern makes up 0% of the spins' squared length, with the same weights."]}, "run_times": {"this_property": ["r²SCAN+SOC single point with band energies (16 atoms, 3×3×3 k-mesh, with a search for the band edges over many further k-points): 42 s on 16 vCPUs (AMD EPYC)."]}}